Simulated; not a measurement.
{"kind": "the pinning of a ferroelectric domain wall by a point defect", "material": "HfO₂", "phase": "the polar orthorhombic phase (Pca2₁), with its long axis a, its polar and spacer layers of oxygen stacked along b, and its polar axis c. Its non-polar parent is taken as the cubic fluorite", "condition": "on its own relaxed lattice", "wall": "180° wall on (010), with the tetragonal pattern reversed and the polar layers in register, which is locally Pbca", "domains": "B is A under the operation (a,b,−c) about a cation's site of the cubic fluorite. The tetragonal pattern is the oxygen columns' alternating shift along a.", "route": "As the wall moves, each oxygen stays within its own tetrahedron of cations. A layer at the wall can shear into the monoclinic phase, which may be lower, and isn't counted as a form of this wall.", "defect": "La in place of Hf paired with a vacancy of O, with a charge of +1", "site": "at (0, 0, 0) and (0.25, −0.25, 0.25) of the non-polar parent's cell. The oxygen's site has 3 cation neighbours in A and 3 in B", "method": "Plane-wave PAW DFT at 0 K, with no applied field and no zero-point energy, in our DFT code, whose builds are named with the runs below. The main method is r²SCAN+rVV10, on whose forces the structures were relaxed. The periodic cell has 168 sites and two walls, and is 35 Å long. Its vectors are held at the clean cell's, midway through a step. The defect repeats every 7.3 Å along the wall, one to 53 Å², and every energy is for that area. A uniform background balances its charge, with no correction. Its images make a charged sheet, whose field can attract a wall that is more polarisable than a domain. One wall was put at 4 places, 5.0 Å apart. At each, the defect began on its own site, wherever the switching had carried that, and its diffusion wasn't searched. Deep in a domain the defect lies 11.9 Å or more from either wall. Each time DFT relaxed it, the learned potential PET-MAD then relaxed 11 shaken copies, and DFT tried the lowest other forms that it found, and those from the wall's other places, if any. PET-MAD also relaxed up to 22 starts each time with one nearby oxygen moved by about 1 Å. DFT tried up to three low forms from those, and any like forms from the other places, short of a hop, which lowered none of the structures. Switching carries one part of the defect along, and a wall that leaves it behind wasn't calculated. A wall's stated distance leaves out any slide or lean of under a fifth of a step. At its lowest place, the host's moves and any empty site count from a clean cell whose wall lies only about there, which can shift them by 0.1 Å or more. A climbing elastic band joins each place to the next. It began on the clean wall's path, and on another too where PET-MAD found a lower one from other orders of the moving rows. The values in r²SCAN, PBEsol, LDA and HSE06 are single points on the main method's structures, stretched to each one's own lattice, which tend to agree better than separate relaxations would. Our DFT code's energies are on a shifted 2×2×1 k-mesh, at a cutoff of 540 eV (510 in HSE06). Its search for lower electronic states was on for each of those points, which were closed shells, without spin.", "numerical_checks": "For 55 cases in AlN, GaN and ZnO, a cell of 1.5 or 2 times the area, with longer columns, changed 54 bindings by 0.012 eV on average (7% of their mean size, and 0.15 eV at most, though some under 0.04 eV rose by half or more), and one by 0.22 eV, or 46% (GaN's N vacancy with a charge of +3, which took another form in the wider cell). But the barrier through the defect, less the clean wall's, fell in 46 of the 47 that have one, on average by about 100% of its mean size, and in nine enough to change its sign. For three defects in PbTiO₃, at 2.25 times the area, those two changes were 27% and 87%. For six at HfO₂'s Pbca wall, at twice the area, they were 7% and 104%, and for a charged vacancy the second changed sign. At another of HfO₂'s (010) walls three bindings fell by 8 to 38%, most for a charged vacancy that had held the wall partway through a step. So barriers, and such bindings, hold only for the cell that is named. Other walls of fluorites, and the niobates, hadn't been compared so. In 16 cases VASP's bindings on the same structures differed by 4% on average. Three times as many shaken copies changed none of 15 defects in AlN, HfO₂ and PbTiO₃ by over 1 meV, but shakes can miss a lower form altogether. Only fluorites can have had such starts, and the method says if they did. ", "series": ["The 180° wall on (010), with the tetragonal pattern reversed and the polar layers in register, which is locally Pbca, moving so that each oxygen stays within its own tetrahedron of cations, in HfO₂, on its own relaxed lattice, with a defect at (0, 0, 0) and (0.25, −0.25, 0.25) of the non-polar parent's cell, in a supercell of 168 sites, changing the defect", "The 180° wall on (010), with the tetragonal pattern reversed and the polar layers in register, which is locally Pbca, moving so that each oxygen stays within its own tetrahedron of cations, with La in place of a cation paired with a vacancy of O, with a charge of +1, at (0, 0, 0) and (0.25, −0.25, 0.25) of the non-polar parent's cell, in a supercell of 168 sites, changing the crystal"], "lab_check": "No measured wall energy, barrier or binding energy was found for HfO₂ or ZrO₂, so these values are unchecked. Of the first twelve 180° walls calculated in Hf₀.₅Zr₀.₅O₂, the main method's lowest is the one that is locally Pbca, which is the one that has been imaged (PMC8814215). That is a weak test, since earlier calculations agree. A preprint's line scans find more La at two of HfO₂'s walls than in the domains (arXiv:2603.15041), and our mark, set beforehand, was that La paired with a vacancy binds by over 0.05 eV at more than half of the walls. It does so at four of the six that were calculated, one of them by only 0.07 eV, and the other two give no binding, since the vacancy hops. That too is weak, as it tests only a sign, and our rule for telling a hop was settled after those runs.", "doubts": ["Some of these results are doubtful; see the notes after them."], "frame": "The wall lies in the xy plane, with the domain A above it and B below, and a step moves it upwards, so that B grows. From the non-polar parent, A's cations are shifted against its anions towards +x, and B's towards −x, and at a 90° wall both towards +z as well. A row is a line of atoms along x.", "meanings": "The binding energy is how far the lowest of the wall's places lies below the defect deep in the domain that it prefers. It's about zero or negative for a defect that repels the wall. It's counted from the named site, and another may be far lower even in a domain.", "binding_energy_eV": {"r²SCAN+rVV10": -0.04, "r²SCAN": -0.04, "PBEsol": -0.038, "LDA": -0.038, "HSE06": -0.04}, "energy_deep_in_B_less_that_deep_in_A_eV": {"r²SCAN+rVV10": -0.314, "r²SCAN": -0.32, "PBEsol": -0.286, "LDA": -0.301, "HSE06": -0.356}, "clean_wall's_barrier_eV": {"r²SCAN+rVV10": 2.124, "r²SCAN": 2.063, "PBEsol": 1.937, "LDA": 1.975, "HSE06": 1.934}, "agreement": "The methods agree on the sign of the defect's binding energy to the wall, and span 5% of the largest value.", "as_the_wall_passes": {"states": ["defect deep in A", "wall 8.2 Å below the pair's middle", "top of band 1", "wall 3.1 Å below the pair's middle", "top of band 2, after a hop", "wall 1.9 Å above the pair's middle", "top of band 3", "wall 6.9 Å above the pair's middle", "defect deep in B"], "energies_eV": {"r²SCAN+rVV10": [0.0, -0.011, 1.138, -0.068, 0.146, -0.134, 1.041, -0.274, -0.314], "r²SCAN": [0.0, -0.013, 1.102, -0.068, 0.102, -0.153, 0.99, -0.28, -0.32], "PBEsol": [0.0, -0.011, 1.079, -0.064, 0.126, -0.124, 0.958, -0.248, -0.286], "LDA": [0.0, -0.01, 1.075, -0.065, 0.157, -0.13, 0.973, -0.263, -0.301], "HSE06": [0.0, -0.014, 0.999, -0.063, 0.067, -0.19, 0.871, -0.316, -0.356]}}, "in_r²SCAN+rVV10": {"clean_wall_energy_mJ_per_m2": -39, "single_domain": {"lattice_Å": {"a": 5.231, "b": 5.018, "c": 5.043}, "change_of_polarisation_as_the_wall_passes_by_Berry_phases_µC_per_cm2": 108.0}, "deep_in_A": {"La in place of Hf": {"distances_to_the_nearest_counter_ions_Å": [2.19, 2.25, 2.36, 2.39, 2.39, 2.43, 3.09, 3.1], "Bader_charge": 2.11}, "a vacancy of O": {"distances_of_the_nearest_counter_ions_from_the_empty_site_Å": [2.14, 2.34, 2.38, 3.28]}, "from_the_first_part_to_the_second_Å": [0.67, 1.82, -0.91], "furthest_move_of_a_host_atom": "Hf, by 0.31 Å"}, "deep_in_B": {"La in place of Hf": {"distances_to_the_nearest_counter_ions_Å": [2.28, 2.3, 2.34, 2.36, 2.38, 2.42, 2.63, 3.63], "Bader_charge": 2.13}, "a vacancy of O": {"distances_of_the_nearest_counter_ions_from_the_empty_site_Å": [1.99, 2.29, 2.44, 3.31]}, "from_the_first_part_to_the_second_Å": [1.73, 0.53, -0.83], "furthest_move_of_a_host_atom": "O, by 0.58 Å"}, "at_the_lowest_of_the_wall's_places": {"La in place of Hf": {"distances_to_the_nearest_counter_ions_Å": [2.28, 2.3, 2.34, 2.36, 2.38, 2.43, 2.63, 3.63], "Bader_charge": 2.13}, "a vacancy of O": {"distances_of_the_nearest_counter_ions_from_the_empty_site_Å": [1.99, 2.29, 2.43, 3.31]}, "from_the_first_part_to_the_second_Å": [1.74, 0.53, -0.83], "furthest_move_of_a_host_atom": "O, by 0.58 Å"}}, "from_the_last_filled_level_to_the_first_empty_one_on_the_k-mesh_deep_in_A_deep_in_B_and_at_the_lowest_place_eV": {"about": "The charged sheet bends the bands across this cell, which can narrow these by 1 eV or more, and in a squat cell its images can widen them. So they're neither the crystal's gap nor a lone defect's level.", "r²SCAN+rVV10": [3.41, 3.86, 3.82], "HSE06": [4.45, 4.88, 4.84], "with_the_walls_and_no_defect": {"r²SCAN+rVV10": 5.1, "HSE06": 6.25}}, "structure_in_r²SCAN+rVV10": {"about": "The atoms within 3.9 Å of the first-named part of the defect at the lowest of the wall's places, in Å from it.", "atoms": ["La 0.000 0.000 0.000", "O -1.251 -1.185 -1.490", "O 1.354 -1.357 1.271", "O -1.123 1.755 -1.059", "O -1.253 -1.534 1.280", "O 1.324 1.399 1.394", "O -1.362 1.231 1.590", "O 1.439 -1.712 -1.394", "Hf -2.619 2.353 0.214", "Hf -2.534 -0.225 2.568", "Hf 2.552 -0.255 2.558", "O 1.440 3.009 -1.422", "Hf 2.577 2.550 0.230", "Hf -2.467 -2.681 0.230", "O -0.691 -0.759 3.503", "Hf 0.032 -2.555 2.608", "Hf -0.186 2.572 -2.587", "Hf 0.000 2.681 2.515", "O -3.515 0.679 -0.973", "O 1.128 1.093 -3.364", "Hf -0.204 -2.673 -2.569", "Hf 2.479 -0.456 -2.754", "Hf 2.424 -2.879 0.214", "Hf -2.760 -0.373 -2.559"]}, "notes_on_the_results": {"doubts": ["In 1 of the 9 states, which are marked below, an atom has entered the vacancy's cage of counter-ions or gone over halfway to its site, or lies over 1.8 Å off the clean wall's path. Their energies include that hop, so no binding, barrier or difference between the domains is given that would rest on them.", "Deep in A the search also found a form that is 0.71 eV lower in r²SCAN+rVV10. It isn't counted, since an atom had hopped or too much of the host had moved, so the form that is counted is only metastable.", "Deep in B the search also found a form that is 0.53 eV lower in r²SCAN+rVV10. It isn't counted, since an atom had hopped or too much of the host had moved, so the form that is counted is only metastable.", "Band 1 passes a form that lies at least 395 meV below both its ends (25% of its height), which the values leave out.", "Band 2 passes a form that lies at least 484 meV below both its ends (63% of its height), which the values leave out.", "Band 3 passes a form that lies at least 532 meV below both its ends (29% of its height), which the values leave out.", "Band 1 has a well on its way. Between its images the highest climbs, upwards and downwards, are 1.60 and 1.41 eV in r²SCAN+rVV10, while the other values count only its top and its ends.", "Band 2 has a well on its way. Between its images the highest climbs, upwards and downwards, are 0.61 and 0.76 eV in r²SCAN+rVV10, while the other values count only its top and its ends.", "Band 3 has a well on its way. Between its images the highest climbs, upwards and downwards, are 1.17 and 1.85 eV in r²SCAN+rVV10, while the other values count only its top and its ends."]}, "run_times": ["r²SCAN+rVV10 relaxation of the unit cell in our DFT code, with starts or steps proposed by the learned potential PET-MAD, and its Berry phases (12 atoms): 73 s on 8 vCPUs (AMD EPYC).", "r²SCAN+rVV10 relaxations and elastic bands of a clean wall in our DFT code, with starts or steps proposed by the learned potential PET-MAD and a rough term for long-range fields (84 atoms): 2,185 s on 16 vCPUs (AMD EPYC).", "r²SCAN+rVV10 single points in our DFT code, with a search for lower electronic states, 3 runs (84 to 168 atoms): 265 to 2,384 s each on 16 vCPUs (AMD EPYC, Intel Xeon).", "r²SCAN+rVV10 relaxations and elastic bands of the clean wall in the defect's cell, in our DFT code, with starts or steps proposed by the learned potential PET-MAD (168 atoms): 2,914 s on 16 vCPUs (AMD EPYC).", "r²SCAN+rVV10 relaxations of the defect with the wall at one place, in our DFT code, with starts or steps proposed by the learned potential PET-MAD, 6 runs (167 atoms): 347 to 1,009 s each on 16 vCPUs (AMD EPYC, Intel Xeon).", "r²SCAN+rVV10 relaxations in our DFT code, where the defect's forms at the wall's places differed, from each other's: 17 s on 16 vCPUs (Intel Xeon).", "a search by the learned potential PET-MAD for forms of the defect with one anion moved far, and r²SCAN+rVV10 relaxations in our DFT code of any low ones, 6 runs (167 atoms): 283 to 1,151 s each on 16 vCPUs (Intel Xeon).", "r²SCAN+rVV10 elastic bands of one step of the wall, in our DFT code, with starts or steps proposed by the learned potential PET-MAD, 3 runs (167 atoms): 2,662 to 4,870 s each on 16 vCPUs (AMD EPYC, Intel Xeon).", "r²SCAN relaxation of the unit cell in our DFT code, with starts or steps proposed by the learned potential PET-MAD, and its Berry phases (12 atoms): 61 s on 8 vCPUs (AMD EPYC).", "r²SCAN single points in our DFT code, with a search for lower electronic states, 2 runs (167 to 168 atoms): 803 to 1,476 s each on 16 vCPUs (AMD EPYC, Intel Xeon).", "PBEsol relaxation of the unit cell in our DFT code, with starts or steps proposed by the learned potential PET-MAD, and its Berry phases (12 atoms): 63 s on 8 vCPUs (AMD EPYC).", "PBEsol single points in our DFT code, with a search for lower electronic states, 2 runs (167 to 168 atoms): 190 to 724 s each on 16 vCPUs (Intel Xeon).", "LDA relaxation of the unit cell in our DFT code, with starts or steps proposed by the learned potential PET-MAD, and its Berry phases (12 atoms): 55 s on 8 vCPUs (AMD EPYC).", "LDA single points in our DFT code, with a search for lower electronic states, 2 runs (167 to 168 atoms): 209 to 403 s each on 16 vCPUs (AMD EPYC).", "HSE06 relaxation of the unit cell in our DFT code, with starts or steps proposed by the learned potential PET-MAD (12 atoms): 63 s on 8 vCPUs (AMD EPYC).", "HSE06 single points in our DFT code, with a search for lower electronic states, 2 runs (167 to 168 atoms): 111 to 198 s each on one H100."]}